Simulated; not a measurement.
{"material": "amorphous Zn₀.₈Al₀.₂O₁.₁ on GaN", "family": "amorphous insulators on GaN and silicon carbide", "design": {"channel": "GaN", "host": "Zn", "guest": "Al", "share": 0.2, "nitrogen": 0}, "what": "one periodic stack of amorphous Zn₀.₈Al₀.₂O₁.₁ and GaN(0001), with two interfaces", "formula": "Al14Ga120Zn56H18N120O86", "method": "Quenched from the melt with the learned potential PET-MAD, and partly relaxed in r²SCAN with the channel's inner planes held. The barriers use this stack's line-up, HSE06 edges for the channel, and dielectric-dependent PBE0 edges for the vibrating glass. The channel is two mirrored halves, whose backs are capped with hydrogen and face each other across a gap.", "check_against_measurements": {"summary": "Barriers for holes were compared with 18 photoemission values from three groups, mostly of simple oxides on GaN. A change of insulator within one group's values was 0.63 eV off, against 1.03 eV for predicting no change, but among the metal oxides alone it was hardly better than predicting no change. Barriers for electrons failed the same check (1.6 eV off, no better than no change), and oxynitrides, the interface's own dipole and the other properties are unchecked.", "properties": {"barrier for holes": {"bar": "missed, with an error in a change of 0.63 eV, where 0.5 was allowed and predicting no change gives 1.03", "least_change_taken_as_resolved": "0.65 eV"}}, "failed": {"barrier for electrons": "an error in a change of 1.63 eV, against a bar of 0.50 and 1.60 for predicting no change"}}, "known_limit": "Against 12 measured cases on GaN and SiC, ten of this method's conduction edges were within about 0.8 eV, as often high as low. MgO's was about 3 eV too low, and that of an oxide of Al and Ti 1.5 eV too high. So a change in the barrier for electrons between insulators was no better than predicting none.", "caveats": ["By our own rule, a cell is partly crystallised if its cations' strongest Bragg peak is over half a perfect crystal's. Glassy ones have 0.15 to 0.4 of it, and some lie between.", "The hybrid's gaps of these glasses can miss those of real films by about 2 eV either way. Silica's is 9.9 eV against a measured 8.9 (Afanas'ev and Stesmans, 2000), and MgO's barriers on GaN are 2.3 eV for holes and 0.1 for electrons, against a measured 1.2 and 2.8 (Supardan and colleagues, 2019)."], "against_photoemission": "This very pair wasn't compared. In the check's ZnO on GaN, the barrier for holes is 0.71 eV below one group's measured value. This design may miss by another amount.", "quench_ps": 14.4, "partly_crystallised": false, "strongest_bragg_peak_of_the_cations": 0.248, "barriers_ev": {"electrons": -0.209, "holes": 0.976}, "r2scan_gap_at_one_k_point_ev": 2.1, "largest_force_left_ev_angstrom": 0.094, "structure_from_learned_potential": {"lattice_angstrom": [[9.567, 5.524, 0.0], [-9.567, 5.524, 0.0], [0.0, 0.0, 49.183]], "sites_fractional": [["Ga", 0.0021, 0.5027, 0.5713], ["Ga", 0.1705, 0.8359, 0.5697], ["Ga", 0.0019, 0.9975, 0.5715], ["Ga", 0.1664, 0.3289, 0.5713], ["Ga", 0.3358, 0.6639, 0.5704], ["Ga", 0.3401, 0.1667, 0.5699], ["Ga", 0.4998, 0.4971, 0.5693], ["Ga", 0.6682, 0.8339, 0.5697], ["Ga", 0.4982, 0.9972, 0.5686], ["Ga", 0.672, 0.3332, 0.5695], ["Ga", 0.8345, 0.661, 0.5712], ["Ga", 0.8347, 0.1652, 0.5722], ["N", 0.1695, 0.6668, 0.5578], ["N", 0.3345, 0.0002, 0.556], ["N", 0.1693, 0.1642, 0.5581], ["N", 0.3315, 0.4956, 0.5574], ["N", 0.5004, 0.8306, 0.5569], ["N", 0.5049, 0.3332, 0.5569], ["N", 0.6691, 0.6659, 0.5577], ["N", 0.8372, 0.0012, 0.5581], ["N", 0.6692, 0.1639, 0.5575], ["N", 0.8371, 0.4993, 0.5567], ["N", 0.9992, 0.8302, 0.5581], ["N", 0.0007, 0.3332, 0.559], ["Ga", 0.1669, 0.6665, 0.5179], ["Ga", 0.3332, 0.0001, 0.517], ["Ga", 0.1669, 0.1663, 0.5181], ["Ga", 0.3327, 0.4993, 0.5177], ["Ga", 0.4999, 0.8326, 0.5174], ["Ga", 0.5006, 0.3332, 0.5174], ["Ga", 0.6674, 0.6666, 0.5178], ["Ga", 0.8342, 0.0007, 0.5181], ["Ga", 0.6676, 0.1665, 0.5177], ["Ga", 0.8341, 0.5003, 0.5175], ["Ga", 0.9996, 0.8329, 0.5181], ["Ga", 0.9999, 0.3333, 0.5185], ["N", 0.0, 0.5, 0.5047], ["N", 0.1667, 0.8333, 0.5047], ["N", 0.0, 0.0, 0.5047], ["N", 0.1667, 0.3333, 0.5047], ["N", 0.3333, 0.6667, 0.5047], ["N", 0.3333, 0.1667, 0.5047], ["N", 0.5, 0.5, 0.5047], ["N", 0.6667, 0.8333, 0.5047], ["N", 0.5, 0.0, 0.5047], ["N", 0.6667, 0.3333, 0.5047], ["N", 0.8333, 0.6667, 0.5047], ["N", 0.8333, 0.1667, 0.5047], ["Ga", 0.0, 0.5, 0.4649], ["Ga", 0.1667, 0.8333, 0.4649], ["Ga", 0.0, 0.0, 0.4649], ["Ga", 0.1667, 0.3333, 0.4649], ["Ga", 0.3333, 0.6667, 0.4649], ["Ga", 0.3333, 0.1667, 0.4649], ["Ga", 0.5, 0.5, 0.4649], ["Ga", 0.6667, 0.8333, 0.4649], ["Ga", 0.5, 0.0, 0.4649], ["Ga", 0.6667, 0.3333, 0.4649], ["Ga", 0.8333, 0.6667, 0.4649], ["Ga", 0.8333, 0.1667, 0.4649], ["N", 0.1667, 0.6667, 0.4518], ["N", 0.3333, 1.0, 0.4518], ["N", 0.1667, 0.1667, 0.4518], ["N", 0.3333, 0.5, 0.4518], ["N", 0.5, 0.8333, 0.4518], ["N", 0.5, 0.3333, 0.4518], ["N", 0.6667, 0.6667, 0.4518], ["N", 0.8333, 1.0, 0.4518], ["N", 0.6667, 0.1667, 0.4518], ["N", 0.8333, 0.5, 0.4518], ["N", 0.0, 0.8333, 0.4518], ["N", 1.0, 0.3333, 0.4518], ["Ga", 0.1667, 0.6667, 0.4121], ["Ga", 0.3333, 1.0, 0.4121], ["Ga", 0.1667, 0.1667, 0.4121], ["Ga", 0.3333, 0.5, 0.4121], ["Ga", 0.5, 0.8333, 0.4121], ["Ga", 0.5, 0.3333, 0.4121], ["Ga", 0.6667, 0.6667, 0.4121], ["Ga", 0.8333, 1.0, 0.4121], ["Ga", 0.6667, 0.1667, 0.4121], ["Ga", 0.8333, 0.5, 0.4121], ["Ga", 0.0, 0.8333, 0.4121], ["Ga", 1.0, 0.3333, 0.4121], ["N", 0.0, 0.5, 0.399], ["N", 0.1667, 0.8333, 0.399], ["N", 0.0, 0.0, 0.399], ["N", 0.1667, 0.3333, 0.399], ["N", 0.3333, 0.6667, 0.399], ["N", 0.3333, 0.1667, 0.399], ["N", 0.5, 0.5, 0.399], ["N", 0.6667, 0.8333, 0.399], ["N", 0.5, 0.0, 0.399], ["N", 0.6667, 0.3333, 0.399], ["N", 0.8333, 0.6667, 0.399], ["N", 0.8333, 0.1667, 0.399], ["Ga", 0.0, 0.5, 0.3592], ["Ga", 0.1667, 0.8333, 0.3592], ["Ga", 0.0, 0.0, 0.3592], ["Ga", 0.1667, 0.3333, 0.3592], ["Ga", 0.3333, 0.6667, 0.3592], ["Ga", 0.3333, 0.1667, 0.3592], ["Ga", 0.5, 0.5, 0.3592], ["Ga", 0.6667, 0.8333, 0.3592], ["Ga", 0.5, 0.0, 0.3592], ["Ga", 0.6667, 0.3333, 0.3592], ["Ga", 0.8333, 0.6667, 0.3592], ["Ga", 0.8333, 0.1667, 0.3592], ["N", 0.1667, 0.6667, 0.3462], ["N", 0.3333, 1.0, 0.3462], ["N", 0.1667, 0.1667, 0.3462], ["N", 0.3333, 0.5, 0.3462], ["N", 0.5, 0.8333, 0.3462], ["N", 0.5, 0.3333, 0.3462], ["N", 0.6667, 0.6667, 0.3462], ["N", 0.8333, 1.0, 0.3462], ["N", 0.6667, 0.1667, 0.3462], ["N", 0.8333, 0.5, 0.3462], ["N", 0.0, 0.8333, 0.3462], ["N", 1.0, 0.3333, 0.3462], ["H", 0.3333, 1.0, 0.3255], ["H", 0.1667, 0.1667, 0.3255], ["H", 0.3333, 0.5, 0.3255], ["H", 0.5, 0.8333, 0.3255], ["H", 0.6667, 0.6667, 0.3255], ["H", 0.6667, 0.1667, 0.3255], ["H", 0.8333, 0.5, 0.3255], ["H", 0.0, 0.8333, 0.3255], ["H", 1.0, 0.3333, 0.3255], ["Ga", 0.0002, 0.5002, 0.0], ["Ga", 0.1667, 0.833, 0.9999], ["Ga", 0.9971, 0.9995, 0.9998], ["Ga", 0.1648, 0.3332, 0.9989], ["Ga", 0.3319, 0.6653, 0.9997], ["Ga", 0.3327, 0.1671, 0.9998], ["Ga", 0.4996, 0.4974, 0.0008], ["Ga", 0.6666, 0.8336, 0.0001], ["Ga", 0.4978, 0.0, 0.9991], ["Ga", 0.666, 0.3321, 0.0006], ["Ga", 0.8331, 0.6672, 0.0009], ["Ga", 0.8319, 0.1668, 0.999], ["N", 0.1674, 0.6669, 0.0132], ["N", 0.3325, 0.9996, 0.0131], ["N", 0.164, 0.1666, 0.0122], ["N", 0.3323, 0.4979, 0.0127], ["N", 0.4987, 0.8324, 0.0122], ["N", 0.499, 0.3319, 0.0137], ["N", 0.6667, 0.6674, 0.0133], ["N", 0.8318, 0.9995, 0.013], ["N", 0.666, 0.1661, 0.0129], ["N", 0.8339, 0.5007, 0.0128], ["N", 0.9982, 0.8339, 0.013], ["N", 0.9983, 0.3328, 0.0128], ["Ga", 0.167, 0.6669, 0.0526], ["Ga", 0.3335, 0.0, 0.0525], ["Ga", 0.1665, 0.167, 0.0523], ["Ga", 0.3329, 0.4995, 0.0525], ["Ga", 0.4997, 0.8334, 0.0523], ["Ga", 0.4997, 0.3329, 0.0529], ["Ga", 0.6668, 0.667, 0.0529], ["Ga", 0.8333, 0.0002, 0.0526], ["Ga", 0.6668, 0.1664, 0.0524], ["Ga", 0.8337, 0.5, 0.0527], ["Ga", 0.0001, 0.8337, 0.0527], ["Ga", 0.9997, 0.333, 0.0524], ["N", 0.0, 0.5, 0.0658], ["N", 0.1667, 0.8333, 0.0658], ["N", 0.0, 0.0, 0.0658], ["N", 0.1667, 0.3333, 0.0658], ["N", 0.3333, 0.6667, 0.0658], ["N", 0.3333, 0.1667, 0.0658], ["N", 0.5, 0.5, 0.0658], ["N", 0.6667, 0.8333, 0.0658], ["N", 0.5, 0.0, 0.0658], ["N", 0.6667, 0.3333, 0.0658], ["N", 0.8333, 0.6667, 0.0658], ["N", 0.8333, 0.1667, 0.0658], ["Ga", 0.0, 0.5, 0.1056], ["Ga", 0.1667, 0.8333, 0.1056], ["Ga", 0.0, 0.0, 0.1056], ["Ga", 0.1667, 0.3333, 0.1056], ["Ga", 0.3333, 0.6667, 0.1056], ["Ga", 0.3333, 0.1667, 0.1056], ["Ga", 0.5, 0.5, 0.1056], ["Ga", 0.6667, 0.8333, 0.1056], ["Ga", 0.5, 0.0, 0.1056], ["Ga", 0.6667, 0.3333, 0.1056], ["Ga", 0.8333, 0.6667, 0.1056], ["Ga", 0.8333, 0.1667, 0.1056], ["N", 0.1667, 0.6667, 0.1186], ["N", 0.3333, 1.0, 0.1186], ["N", 0.1667, 0.1667, 0.1186], ["N", 0.3333, 0.5, 0.1186], ["N", 0.5, 0.8333, 0.1186], ["N", 0.5, 0.3333, 0.1186], ["N", 0.6667, 0.6667, 0.1186], ["N", 0.8333, 1.0, 0.1186], ["N", 0.6667, 0.1667, 0.1186], ["N", 0.8333, 0.5, 0.1186], ["N", 0.0, 0.8333, 0.1186], ["N", 1.0, 0.3333, 0.1186], ["Ga", 0.1667, 0.6667, 0.1584], ["Ga", 0.3333, 1.0, 0.1584], ["Ga", 0.1667, 0.1667, 0.1584], ["Ga", 0.3333, 0.5, 0.1584], ["Ga", 0.5, 0.8333, 0.1584], ["Ga", 0.5, 0.3333, 0.1584], ["Ga", 0.6667, 0.6667, 0.1584], ["Ga", 0.8333, 1.0, 0.1584], ["Ga", 0.6667, 0.1667, 0.1584], ["Ga", 0.8333, 0.5, 0.1584], ["Ga", 0.0, 0.8333, 0.1584], ["Ga", 1.0, 0.3333, 0.1584], ["N", 0.0, 0.5, 0.1714], ["N", 0.1667, 0.8333, 0.1714], ["N", 0.0, 0.0, 0.1714], ["N", 0.1667, 0.3333, 0.1714], ["N", 0.3333, 0.6667, 0.1714], ["N", 0.3333, 0.1667, 0.1714], ["N", 0.5, 0.5, 0.1714], ["N", 0.6667, 0.8333, 0.1714], ["N", 0.5, 0.0, 0.1714], ["N", 0.6667, 0.3333, 0.1714], ["N", 0.8333, 0.6667, 0.1714], ["N", 0.8333, 0.1667, 0.1714], ["Ga", 0.0, 0.5, 0.2112], ["Ga", 0.1667, 0.8333, 0.2112], ["Ga", 0.0, 0.0, 0.2112], ["Ga", 0.1667, 0.3333, 0.2112], ["Ga", 0.3333, 0.6667, 0.2112], ["Ga", 0.3333, 0.1667, 0.2112], ["Ga", 0.5, 0.5, 0.2112], ["Ga", 0.6667, 0.8333, 0.2112], ["Ga", 0.5, 0.0, 0.2112], ["Ga", 0.6667, 0.3333, 0.2112], ["Ga", 0.8333, 0.6667, 0.2112], ["Ga", 0.8333, 0.1667, 0.2112], ["N", 0.1667, 0.6667, 0.2242], ["N", 0.3333, 1.0, 0.2242], ["N", 0.1667, 0.1667, 0.2242], ["N", 0.3333, 0.5, 0.2242], ["N", 0.5, 0.8333, 0.2242], ["N", 0.5, 0.3333, 0.2242], ["N", 0.6667, 0.6667, 0.2242], ["N", 0.8333, 1.0, 0.2242], ["N", 0.6667, 0.1667, 0.2242], ["N", 0.8333, 0.5, 0.2242], ["N", 0.0, 0.8333, 0.2242], ["N", 1.0, 0.3333, 0.2242], ["H", 0.3333, 1.0, 0.245], ["H", 0.1667, 0.1667, 0.245], ["H", 0.3333, 0.5, 0.245], ["H", 0.5, 0.8333, 0.245], ["H", 0.6667, 0.6667, 0.245], ["H", 0.6667, 0.1667, 0.245], ["H", 0.8333, 0.5, 0.245], ["H", 0.0, 0.8333, 0.245], ["H", 1.0, 0.3333, 0.245], ["O", 0.6568, 0.9931, 0.9053], ["Zn", 0.4897, 0.1318, 0.7301], ["O", 0.4735, 0.2668, 0.7579], ["Zn", 0.3357, 0.84, 0.7415], ["Zn", 0.0035, 0.6665, 0.9458], ["Al", 0.6575, 0.8234, 0.6749], ["O", 0.9987, 0.1977, 0.6668], ["O", 0.3785, 0.9384, 0.7043], ["O", 0.8304, 0.153, 0.9618], ["Zn", 0.0481, 0.8465, 0.7675], ["O", 0.6651, 0.5957, 0.7679], ["Zn", 0.1477, 0.0931, 0.7299], ["O", 0.5064, 0.13, 0.6499], ["O", 0.4413, 0.2203, 0.7011], ["O", 0.2212, 0.4142, 0.8603], ["Zn", 0.6636, 0.6627, 0.6194], ["O", 0.7309, 0.8999, 0.7675], ["Al", 0.68, 0.6407, 0.8954], ["Zn", 0.3077, 0.7487, 0.6837], ["Zn", 0.4938, 0.6529, 0.9475], ["O", 0.6234, 0.9423, 0.6565], ["Al", 0.2642, 0.2963, 0.8449], ["O", 0.7913, 0.9729, 0.8507], ["O", 0.3316, 0.1639, 0.9626], ["Zn", 0.4714, 0.206, 0.8342], ["O", 0.9861, 0.4883, 0.7776], ["Al", 0.6367, 0.8502, 0.8329], ["O", 0.5712, 0.9212, 0.8092], ["O", 0.1476, 0.3435, 0.961], ["O", 0.6202, 0.6639, 0.6577], ["Zn", 0.6622, 0.0027, 0.9469], ["Al", 0.7423, 0.6097, 0.7333], ["Zn", 0.5789, 0.5266, 0.8272], ["O", 0.6945, 0.337, 0.6069], ["O", 0.3218, 0.8356, 0.6478], ["O", 0.092, 0.308, 0.7736], ["Zn", 0.8389, 0.0041, 0.8895], ["Zn", 0.1906, 0.1639, 0.6258], ["O", 0.5264, 0.5105, 0.9635], ["O", 0.0946, 0.9435, 0.6988], ["O", 0.9916, 0.9973, 0.961], ["O", 0.6402, 0.5489, 0.8646], ["O", 0.229, 0.2957, 0.7155], ["Zn", 0.3098, 0.1235, 0.8941], ["Zn", 0.4228, 0.3499, 0.7278], ["Zn", 0.1128, 0.3475, 0.892], ["O", 0.0148, 0.6975, 0.907], ["O", 0.1751, 0.4898, 0.6561], ["O", 0.9998, 0.5188, 0.6095], ["Al", 0.0193, 0.8452, 0.8926], ["O", 0.3985, 0.7074, 0.7527], ["Zn", 0.3631, 0.0863, 0.7803], ["O", 0.695, 0.8517, 0.7104], ["O", 0.3712, 0.2498, 0.8643], ["O", 0.7811, 0.471, 0.7417], ["O", 0.8919, 0.2751, 0.8184], ["O", 0.8801, 0.3832, 0.6537], ["O", 0.8424, 0.816, 0.9015], ["Zn", 0.239, 0.8756, 0.8425], ["Zn", 0.9767, 0.0259, 0.6847], ["O", 0.1449, 0.9957, 0.9098], ["Zn", 0.0319, 0.9533, 0.8276], ["O", 0.2281, 0.7185, 0.8591], ["Zn", 0.3105, 0.6085, 0.8462], ["Zn", 0.5118, 0.6951, 0.7257], ["O", 0.004, 0.9973, 0.6097], ["Zn", 0.7747, 0.6377, 0.6674], ["O", 0.7947, 0.2052, 0.7641], ["O", 0.3773, 0.3892, 0.8174], ["O", 0.324, 0.6377, 0.9618], ["O", 0.338, 0.6578, 0.6084], ["Zn", 0.5036, 0.3427, 0.6278], ["Zn", 0.6473, 0.0245, 0.7759], ["O", 0.023, 0.5175, 0.9625], ["Zn", 0.9297, 0.1453, 0.8347], ["O", 0.1596, 0.3146, 0.6096], ["O", 0.6663, 0.8311, 0.9613], ["Zn", 0.5861, 0.3672, 0.8834], ["Al", 0.0215, 0.7619, 0.6909], ["Zn", 0.9956, 0.1708, 0.9447], ["O", 0.5633, 0.5421, 0.7167], ["Zn", 0.258, 0.4109, 0.7931], ["O", 0.6586, 0.3454, 0.9632], ["Zn", 0.135, 0.6429, 0.8916], ["O", 0.5557, 0.6739, 0.9108], ["O", 0.8676, 0.7946, 0.7464], ["Al", 0.8185, 0.9203, 0.7365], ["Zn", 0.9974, 0.5623, 0.7395], ["O", 0.3608, 0.1675, 0.6075], ["O", 0.0732, 0.8754, 0.8585], ["O", 0.6438, 0.7195, 0.8122], ["O", 0.9321, 0.8347, 0.7989], ["Zn", 0.0642, 0.2877, 0.734], ["Zn", 0.1712, 0.0022, 0.9487], ["Zn", 0.172, 0.6308, 0.7845], ["Zn", 0.5372, 0.8088, 0.8912], ["O", 0.4948, 0.184, 0.9083], ["O", 0.8222, 0.6553, 0.9614], ["O", 0.6777, 0.5051, 0.9148], ["Zn", 0.0371, 0.5036, 0.6794], ["Zn", 0.0084, 0.3364, 0.6307], ["O", 0.2148, 0.0265, 0.6481], ["O", 0.9593, 0.0777, 0.7244], ["Zn", 0.7531, 0.315, 0.8287], ["Zn", 0.2911, 0.0474, 0.6846], ["Zn", 0.7797, 0.2985, 0.7325], ["Al", 0.3443, 0.9997, 0.6281], ["O", 0.1464, 0.744, 0.7578], ["Zn", 0.832, 0.9926, 0.6278], ["O", 0.8304, 0.1591, 0.611], ["Zn", 0.3218, 0.4887, 0.6271], ["O", 0.1955, 0.0304, 0.7603], ["O", 0.8494, 0.6601, 0.703], ["O", 0.6368, 0.2411, 0.8607], ["O", 0.4767, 0.0142, 0.7599], ["O", 0.4857, 0.9938, 0.606], ["O", 0.5069, 0.0108, 0.9617], ["O", 0.986, 0.1701, 0.9051], ["O", 0.1142, 0.6748, 0.7006], ["O", 0.9769, 0.3822, 0.7151], ["O", 0.1027, 0.1504, 0.8347], ["O", 0.629, 0.3717, 0.8141], ["Al", 0.8292, 0.48, 0.6278], ["Zn", 0.6106, 0.1221, 0.8904], ["Zn", 0.4766, 0.7455, 0.7884], ["Zn", 0.6041, 0.2939, 0.6768], ["O", 0.8386, 0.8974, 0.6609], ["O", 0.1553, 0.5098, 0.913], ["Zn", 0.8595, 0.2333, 0.6824], ["O", 0.3559, 0.3711, 0.655], ["Zn", 0.0331, 0.8574, 0.6298], ["O", 0.5025, 0.7495, 0.8558], ["Zn", 0.8305, 0.8307, 0.9454], ["Al", 0.9419, 0.3172, 0.7837], ["Zn", 0.4981, 0.1708, 0.948], ["Zn", 0.5362, 0.0154, 0.6792], ["Zn", 0.1914, 0.3379, 0.6776], ["O", 0.978, 0.7096, 0.6558], ["Zn", 0.1782, 0.6784, 0.6257], ["Zn", 0.4909, 0.8353, 0.6261], ["O", 0.1479, 0.831, 0.9631], ["O", 0.6646, 0.8328, 0.6074], ["O", 0.6787, 0.4473, 0.6515], ["Zn", 0.6561, 0.1557, 0.6237], ["O", 0.2955, 0.5997, 0.8057], ["O", 0.329, 0.0329, 0.8191], ["O", 0.4491, 0.6962, 0.6878], ["Al", 0.6657, 0.4951, 0.9498], ["Zn", 0.4681, 0.5256, 0.6798], ["O", 0.1873, 0.855, 0.6069], ["Al", 0.7638, 0.7661, 0.7829], ["O", 0.6845, 0.194, 0.699], ["Zn", 0.6403, 0.4116, 0.7751], ["Al", 0.1624, 0.5016, 0.9487], ["O", 0.8213, 0.634, 0.6091], ["O", 0.4941, 0.4937, 0.6069]]}, "structure_after_r2scan": {"lattice_angstrom": [[9.567, 5.524, 0.0], [-9.567, 5.524, 0.0], [0.0, 0.0, 49.183]], "sites_fractional": [["Ga", 0.0009, 0.5032, 0.5714], ["Ga", 0.1694, 0.8365, 0.57], ["Ga", 0.0008, 0.9977, 0.5716], ["Ga", 0.1652, 0.3294, 0.5715], ["Ga", 0.335, 0.6645, 0.5705], ["Ga", 0.3392, 0.1671, 0.57], ["Ga", 0.4987, 0.4974, 0.5696], ["Ga", 0.6672, 0.8346, 0.5699], ["Ga", 0.4971, 0.9975, 0.5689], ["Ga", 0.6709, 0.3334, 0.5696], ["Ga", 0.833, 0.661, 0.5714], ["Ga", 0.8338, 0.1657, 0.5723], ["N", 0.1687, 0.6675, 0.558], ["N", 0.3337, 0.0007, 0.5561], ["N", 0.1684, 0.1649, 0.5582], ["N", 0.3307, 0.4962, 0.5575], ["N", 0.4996, 0.8313, 0.557], ["N", 0.5041, 0.3338, 0.557], ["N", 0.6681, 0.6664, 0.5579], ["N", 0.8363, 0.0018, 0.5581], ["N", 0.6681, 0.1642, 0.5576], ["N", 0.836, 0.4997, 0.5568], ["N", 0.998, 0.8303, 0.5582], ["N", 0.9998, 0.3338, 0.559], ["Ga", 0.1668, 0.6667, 0.5181], ["Ga", 0.3332, 0.0002, 0.5171], ["Ga", 0.1668, 0.1664, 0.5182], ["Ga", 0.3326, 0.4993, 0.5178], ["Ga", 0.4998, 0.8328, 0.5175], ["Ga", 0.5006, 0.3333, 0.5175], ["Ga", 0.6674, 0.6667, 0.518], ["Ga", 0.8341, 0.0008, 0.5182], ["Ga", 0.6674, 0.1664, 0.5179], ["Ga", 0.8341, 0.5005, 0.5176], ["Ga", 0.9994, 0.8329, 0.5182], ["Ga", 0.9998, 0.3335, 0.5185], ["N", 0.0, 0.5, 0.5047], ["N", 0.1667, 0.8333, 0.5047], ["N", 0.0, 0.0, 0.5047], ["N", 0.1667, 0.3333, 0.5047], ["N", 0.3333, 0.6667, 0.5047], ["N", 0.3333, 0.1667, 0.5047], ["N", 0.5, 0.5, 0.5047], ["N", 0.6667, 0.8333, 0.5047], ["N", 0.5, 0.0, 0.5047], ["N", 0.6667, 0.3333, 0.5047], ["N", 0.8333, 0.6667, 0.5047], ["N", 0.8333, 0.1667, 0.5047], ["Ga", 0.0, 0.5, 0.4649], ["Ga", 0.1667, 0.8333, 0.4649], ["Ga", 0.0, 0.0, 0.4649], ["Ga", 0.1667, 0.3333, 0.4649], ["Ga", 0.3333, 0.6667, 0.4649], ["Ga", 0.3333, 0.1667, 0.4649], ["Ga", 0.5, 0.5, 0.4649], ["Ga", 0.6667, 0.8333, 0.4649], ["Ga", 0.5, 0.0, 0.4649], ["Ga", 0.6667, 0.3333, 0.4649], ["Ga", 0.8333, 0.6667, 0.4649], ["Ga", 0.8333, 0.1667, 0.4649], ["N", 0.1667, 0.6667, 0.4518], ["N", 0.3333, 1.0, 0.4518], ["N", 0.1667, 0.1667, 0.4518], ["N", 0.3333, 0.5, 0.4518], ["N", 0.5, 0.8333, 0.4518], ["N", 0.5, 0.3333, 0.4518], ["N", 0.6667, 0.6667, 0.4518], ["N", 0.8333, 1.0, 0.4518], ["N", 0.6667, 0.1667, 0.4518], ["N", 0.8333, 0.5, 0.4518], ["N", 0.0, 0.8333, 0.4518], ["N", 1.0, 0.3333, 0.4518], ["Ga", 0.1667, 0.6667, 0.4121], ["Ga", 0.3333, 1.0, 0.4121], ["Ga", 0.1667, 0.1667, 0.4121], ["Ga", 0.3333, 0.5, 0.4121], ["Ga", 0.5, 0.8333, 0.4121], ["Ga", 0.5, 0.3333, 0.4121], ["Ga", 0.6667, 0.6667, 0.4121], ["Ga", 0.8333, 1.0, 0.4121], ["Ga", 0.6667, 0.1667, 0.4121], ["Ga", 0.8333, 0.5, 0.4121], ["Ga", 0.0, 0.8333, 0.4121], ["Ga", 1.0, 0.3333, 0.4121], ["N", 0.0, 0.5, 0.399], ["N", 0.1667, 0.8333, 0.399], ["N", 0.0, 0.0, 0.399], ["N", 0.1667, 0.3333, 0.399], ["N", 0.3333, 0.6667, 0.399], ["N", 0.3333, 0.1667, 0.399], ["N", 0.5, 0.5, 0.399], ["N", 0.6667, 0.8333, 0.399], ["N", 0.5, 0.0, 0.399], ["N", 0.6667, 0.3333, 0.399], ["N", 0.8333, 0.6667, 0.399], ["N", 0.8333, 0.1667, 0.399], ["Ga", 0.0, 0.5, 0.3592], ["Ga", 0.1667, 0.8333, 0.3592], ["Ga", 0.0, 0.0, 0.3592], ["Ga", 0.1667, 0.3333, 0.3592], ["Ga", 0.3333, 0.6667, 0.3592], ["Ga", 0.3333, 0.1667, 0.3592], ["Ga", 0.5, 0.5, 0.3592], ["Ga", 0.6667, 0.8333, 0.3592], ["Ga", 0.5, 0.0, 0.3592], ["Ga", 0.6667, 0.3333, 0.3592], ["Ga", 0.8333, 0.6667, 0.3592], ["Ga", 0.8333, 0.1667, 0.3592], ["N", 0.1667, 0.6667, 0.3462], ["N", 0.3333, 1.0, 0.3462], ["N", 0.1667, 0.1667, 0.3462], ["N", 0.3333, 0.5, 0.3462], ["N", 0.5, 0.8333, 0.3462], ["N", 0.5, 0.3333, 0.3462], ["N", 0.6667, 0.6667, 0.3462], ["N", 0.8333, 1.0, 0.3462], ["N", 0.6667, 0.1667, 0.3462], ["N", 0.8333, 0.5, 0.3462], ["N", 0.0, 0.8333, 0.3462], ["N", 1.0, 0.3333, 0.3462], ["H", 0.3333, 1.0, 0.3255], ["H", 0.1667, 0.1667, 0.3255], ["H", 0.3333, 0.5, 0.3255], ["H", 0.5, 0.8333, 0.3255], ["H", 0.6667, 0.6667, 0.3255], ["H", 0.6667, 0.1667, 0.3255], ["H", 0.8333, 0.5, 0.3255], ["H", 0.0, 0.8333, 0.3255], ["H", 1.0, 0.3333, 0.3255], ["Ga", 0.0003, 0.5011, 0.0001], ["Ga", 0.1667, 0.8339, 0.9999], ["Ga", 0.9971, 0.0004, 0.9997], ["Ga", 0.1651, 0.3343, 0.9988], ["Ga", 0.3319, 0.6663, 0.9997], ["Ga", 0.3327, 0.1678, 0.9997], ["Ga", 0.4995, 0.4985, 0.0007], ["Ga", 0.6668, 0.8348, 0.0], ["Ga", 0.4979, 0.0011, 0.999], ["Ga", 0.6661, 0.3331, 0.0003], ["Ga", 0.833, 0.6682, 0.0009], ["Ga", 0.8323, 0.1678, 0.9991], ["N", 0.1675, 0.6679, 0.0132], ["N", 0.3326, 0.0005, 0.013], ["N", 0.1643, 0.1677, 0.0121], ["N", 0.3325, 0.4989, 0.0127], ["N", 0.4989, 0.8335, 0.0121], ["N", 0.4991, 0.3329, 0.0135], ["N", 0.6667, 0.6685, 0.0132], ["N", 0.832, 0.0006, 0.013], ["N", 0.6663, 0.1673, 0.0128], ["N", 0.8338, 0.5016, 0.0127], ["N", 0.9983, 0.8347, 0.013], ["N", 0.9988, 0.3339, 0.0128], ["Ga", 0.167, 0.6671, 0.0527], ["Ga", 0.3336, 0.0001, 0.0525], ["Ga", 0.1665, 0.1671, 0.0522], ["Ga", 0.3329, 0.4995, 0.0525], ["Ga", 0.4997, 0.8336, 0.0523], ["Ga", 0.4997, 0.333, 0.0528], ["Ga", 0.6668, 0.6672, 0.0529], ["Ga", 0.8333, 0.0003, 0.0526], ["Ga", 0.6667, 0.1666, 0.0524], ["Ga", 0.8336, 0.5, 0.0527], ["Ga", 1.0, 0.8338, 0.0527], ["Ga", 0.9997, 0.3331, 0.0524], ["N", 0.0, 0.5, 0.0658], ["N", 0.1667, 0.8333, 0.0658], ["N", 0.0, 0.0, 0.0658], ["N", 0.1667, 0.3333, 0.0658], ["N", 0.3333, 0.6667, 0.0658], ["N", 0.3333, 0.1667, 0.0658], ["N", 0.5, 0.5, 0.0658], ["N", 0.6667, 0.8333, 0.0658], ["N", 0.5, 0.0, 0.0658], ["N", 0.6667, 0.3333, 0.0658], ["N", 0.8333, 0.6667, 0.0658], ["N", 0.8333, 0.1667, 0.0658], ["Ga", 0.0, 0.5, 0.1056], ["Ga", 0.1667, 0.8333, 0.1056], ["Ga", 0.0, 0.0, 0.1056], ["Ga", 0.1667, 0.3333, 0.1056], ["Ga", 0.3333, 0.6667, 0.1056], ["Ga", 0.3333, 0.1667, 0.1056], ["Ga", 0.5, 0.5, 0.1056], ["Ga", 0.6667, 0.8333, 0.1056], ["Ga", 0.5, 0.0, 0.1056], ["Ga", 0.6667, 0.3333, 0.1056], ["Ga", 0.8333, 0.6667, 0.1056], ["Ga", 0.8333, 0.1667, 0.1056], ["N", 0.1667, 0.6667, 0.1186], ["N", 0.3333, 1.0, 0.1186], ["N", 0.1667, 0.1667, 0.1186], ["N", 0.3333, 0.5, 0.1186], ["N", 0.5, 0.8333, 0.1186], ["N", 0.5, 0.3333, 0.1186], ["N", 0.6667, 0.6667, 0.1186], ["N", 0.8333, 1.0, 0.1186], ["N", 0.6667, 0.1667, 0.1186], ["N", 0.8333, 0.5, 0.1186], ["N", 0.0, 0.8333, 0.1186], ["N", 1.0, 0.3333, 0.1186], ["Ga", 0.1667, 0.6667, 0.1584], ["Ga", 0.3333, 1.0, 0.1584], ["Ga", 0.1667, 0.1667, 0.1584], ["Ga", 0.3333, 0.5, 0.1584], ["Ga", 0.5, 0.8333, 0.1584], ["Ga", 0.5, 0.3333, 0.1584], ["Ga", 0.6667, 0.6667, 0.1584], ["Ga", 0.8333, 1.0, 0.1584], ["Ga", 0.6667, 0.1667, 0.1584], ["Ga", 0.8333, 0.5, 0.1584], ["Ga", 0.0, 0.8333, 0.1584], ["Ga", 1.0, 0.3333, 0.1584], ["N", 0.0, 0.5, 0.1714], ["N", 0.1667, 0.8333, 0.1714], ["N", 0.0, 0.0, 0.1714], ["N", 0.1667, 0.3333, 0.1714], ["N", 0.3333, 0.6667, 0.1714], ["N", 0.3333, 0.1667, 0.1714], ["N", 0.5, 0.5, 0.1714], ["N", 0.6667, 0.8333, 0.1714], ["N", 0.5, 0.0, 0.1714], ["N", 0.6667, 0.3333, 0.1714], ["N", 0.8333, 0.6667, 0.1714], ["N", 0.8333, 0.1667, 0.1714], ["Ga", 0.0, 0.5, 0.2112], ["Ga", 0.1667, 0.8333, 0.2112], ["Ga", 0.0, 0.0, 0.2112], ["Ga", 0.1667, 0.3333, 0.2112], ["Ga", 0.3333, 0.6667, 0.2112], ["Ga", 0.3333, 0.1667, 0.2112], ["Ga", 0.5, 0.5, 0.2112], ["Ga", 0.6667, 0.8333, 0.2112], ["Ga", 0.5, 0.0, 0.2112], ["Ga", 0.6667, 0.3333, 0.2112], ["Ga", 0.8333, 0.6667, 0.2112], ["Ga", 0.8333, 0.1667, 0.2112], ["N", 0.1667, 0.6667, 0.2242], ["N", 0.3333, 1.0, 0.2242], ["N", 0.1667, 0.1667, 0.2242], ["N", 0.3333, 0.5, 0.2242], ["N", 0.5, 0.8333, 0.2242], ["N", 0.5, 0.3333, 0.2242], ["N", 0.6667, 0.6667, 0.2242], ["N", 0.8333, 1.0, 0.2242], ["N", 0.6667, 0.1667, 0.2242], ["N", 0.8333, 0.5, 0.2242], ["N", 0.0, 0.8333, 0.2242], ["N", 1.0, 0.3333, 0.2242], ["H", 0.3333, 1.0, 0.245], ["H", 0.1667, 0.1667, 0.245], ["H", 0.3333, 0.5, 0.245], ["H", 0.5, 0.8333, 0.245], ["H", 0.6667, 0.6667, 0.245], ["H", 0.6667, 0.1667, 0.245], ["H", 0.8333, 0.5, 0.245], ["H", 0.0, 0.8333, 0.245], ["H", 1.0, 0.3333, 0.245], ["O", 0.6584, 1.0, 0.9052], ["Zn", 0.4887, 0.1417, 0.7306], ["O", 0.4718, 0.2755, 0.7581], ["Zn", 0.3353, 0.8533, 0.7416], ["Zn", 0.0026, 0.6672, 0.9457], ["Al", 0.6559, 0.8286, 0.6751], ["O", 0.9969, 0.2044, 0.6671], ["O", 0.3757, 0.9446, 0.7044], ["O", 0.8309, 0.1547, 0.9619], ["Zn", 0.0464, 0.8565, 0.7684], ["O", 0.6625, 0.6037, 0.7682], ["Zn", 0.1439, 0.1007, 0.7305], ["O", 0.5047, 0.1332, 0.6501], ["O", 0.439, 0.2275, 0.7013], ["O", 0.2221, 0.4241, 0.8602], ["Zn", 0.6607, 0.6637, 0.6198], ["O", 0.7248, 0.9063, 0.7675], ["Al", 0.6783, 0.6463, 0.8952], ["Zn", 0.3041, 0.7539, 0.6841], ["Zn", 0.4934, 0.6555, 0.9474], ["O", 0.6211, 0.947, 0.6567], ["Al", 0.2655, 0.3053, 0.8452], ["O", 0.7971, 0.9824, 0.8503], ["O", 0.3306, 0.1641, 0.9625], ["Zn", 0.4732, 0.2167, 0.8342], ["O", 0.9945, 0.5009, 0.7766], ["Al", 0.6398, 0.861, 0.833], ["O", 0.5739, 0.9337, 0.8099], ["O", 0.1483, 0.3458, 0.961], ["O", 0.6186, 0.6689, 0.658], ["Zn", 0.6625, 0.0056, 0.9467], ["Al", 0.7393, 0.6179, 0.7337], ["Zn", 0.5784, 0.5376, 0.8272], ["O", 0.6915, 0.3358, 0.6069], ["O", 0.3193, 0.8377, 0.648], ["O", 0.0916, 0.3148, 0.774], ["Zn", 0.8402, 0.0085, 0.8893], ["Zn", 0.1876, 0.1647, 0.6256], ["O", 0.5261, 0.5128, 0.9634], ["O", 0.0933, 0.9521, 0.6994], ["O", 0.9909, 0.9985, 0.9609], ["O", 0.6406, 0.5562, 0.8643], ["O", 0.2259, 0.3029, 0.7159], ["Zn", 0.3081, 0.129, 0.8938], ["Zn", 0.419, 0.3564, 0.7281], ["Zn", 0.1131, 0.3522, 0.8917], ["O", 0.0139, 0.7011, 0.9071], ["O", 0.1712, 0.4976, 0.6558], ["O", 0.9962, 0.519, 0.6095], ["Al", 0.0181, 0.8484, 0.8925], ["O", 0.3928, 0.7156, 0.7533], ["Zn", 0.3616, 0.0966, 0.7808], ["O", 0.6911, 0.8573, 0.7106], ["O", 0.3726, 0.2594, 0.8648], ["O", 0.7805, 0.4807, 0.7419], ["O", 0.8993, 0.293, 0.8191], ["O", 0.8765, 0.3855, 0.6538], ["O", 0.8417, 0.8203, 0.9017], ["Zn", 0.2403, 0.8856, 0.8428], ["Zn", 0.9737, 0.0327, 0.6851], ["O", 0.1442, 0.9987, 0.9097], ["Zn", 0.0253, 0.9599, 0.8287], ["O", 0.239, 0.7348, 0.8605], ["Zn", 0.3135, 0.6197, 0.8461], ["Zn", 0.5063, 0.7016, 0.7261], ["O", 0.0019, 0.9984, 0.6096], ["Zn", 0.7727, 0.6405, 0.6676], ["O", 0.795, 0.2184, 0.7651], ["O", 0.3775, 0.3969, 0.8177], ["O", 0.3235, 0.6395, 0.9619], ["O", 0.3365, 0.6596, 0.6085], ["Zn", 0.5002, 0.3438, 0.6282], ["Zn", 0.6478, 0.0371, 0.7766], ["O", 0.0229, 0.5189, 0.9626], ["Zn", 0.9337, 0.1599, 0.835], ["O", 0.1578, 0.3165, 0.6098], ["O", 0.6665, 0.8335, 0.9613], ["Zn", 0.5856, 0.3736, 0.8832], ["Al", 0.0192, 0.7698, 0.6917], ["Zn", 0.996, 0.1732, 0.9446], ["O", 0.5592, 0.5492, 0.7173], ["Zn", 0.2577, 0.4195, 0.7936], ["O", 0.6578, 0.3476, 0.9629], ["Zn", 0.1399, 0.6516, 0.8921], ["O", 0.5541, 0.68, 0.9105], ["O", 0.8647, 0.8032, 0.747], ["Al", 0.8145, 0.9276, 0.7367], ["Zn", 0.998, 0.5758, 0.7393], ["O", 0.3586, 0.1691, 0.6076], ["O", 0.0701, 0.8778, 0.8584], ["O", 0.6424, 0.7291, 0.812], ["O", 0.9289, 0.844, 0.7994], ["Zn", 0.0618, 0.2959, 0.7343], ["Zn", 0.1699, 0.0023, 0.9485], ["Zn", 0.1838, 0.6417, 0.782], ["Zn", 0.5347, 0.8157, 0.8913], ["O", 0.4934, 0.1865, 0.9079], ["O", 0.8215, 0.6568, 0.9614], ["O", 0.6745, 0.5099, 0.9146], ["Zn", 0.0327, 0.5104, 0.6794], ["Zn", 0.0056, 0.3382, 0.6311], ["O", 0.2142, 0.0303, 0.6483], ["O", 0.9554, 0.0851, 0.7247], ["Zn", 0.7562, 0.3274, 0.8288], ["Zn", 0.2889, 0.0545, 0.6849], ["Zn", 0.7808, 0.3094, 0.7328], ["Al", 0.3426, 0.0014, 0.6284], ["O", 0.1468, 0.758, 0.7578], ["Zn", 0.8302, 0.9946, 0.6279], ["O", 0.8294, 0.161, 0.6111], ["Zn", 0.3193, 0.4912, 0.6274], ["O", 0.1926, 0.0417, 0.7613], ["O", 0.8462, 0.6696, 0.7034], ["O", 0.6396, 0.2499, 0.8607], ["O", 0.4765, 0.025, 0.7604], ["O", 0.4836, 0.9946, 0.6063], ["O", 0.5071, 0.0133, 0.9617], ["O", 0.9855, 0.1751, 0.905], ["O", 0.1089, 0.6793, 0.7014], ["O", 0.9741, 0.3879, 0.7147], ["O", 0.1035, 0.1584, 0.8357], ["O", 0.63, 0.3803, 0.8143], ["Al", 0.8242, 0.4782, 0.6276], ["Zn", 0.613, 0.1289, 0.8901], ["Zn", 0.4814, 0.7585, 0.7886], ["Zn", 0.601, 0.2974, 0.6771], ["O", 0.8367, 0.9039, 0.6613], ["O", 0.1552, 0.514, 0.9131], ["Zn", 0.8575, 0.2389, 0.683], ["O", 0.3531, 0.3777, 0.6557], ["Zn", 0.0337, 0.8619, 0.6304], ["O", 0.5072, 0.7568, 0.8558], ["Zn", 0.8302, 0.8326, 0.9453], ["Al", 0.9447, 0.33, 0.784], ["Zn", 0.4975, 0.1726, 0.9475], ["Zn", 0.5343, 0.0198, 0.6799], ["Zn", 0.1887, 0.3448, 0.6779], ["O", 0.9775, 0.7166, 0.6567], ["Zn", 0.1756, 0.6776, 0.6262], ["Zn", 0.4879, 0.8361, 0.6267], ["O", 0.1476, 0.8317, 0.9631], ["O", 0.6628, 0.8346, 0.6076], ["O", 0.6766, 0.4501, 0.6516], ["Zn", 0.6543, 0.1556, 0.624], ["O", 0.2997, 0.6099, 0.8057], ["O", 0.3307, 0.0434, 0.8196], ["O", 0.4448, 0.7003, 0.6881], ["Al", 0.6649, 0.4975, 0.9496], ["Zn", 0.467, 0.5311, 0.6803], ["O", 0.1856, 0.857, 0.6072], ["Al", 0.7624, 0.7746, 0.7829], ["O", 0.682, 0.1991, 0.6997], ["Zn", 0.6386, 0.4201, 0.7754], ["Al", 0.1622, 0.5037, 0.9486], ["O", 0.817, 0.632, 0.6092], ["O", 0.4911, 0.494, 0.6071]]}, "definitions": "The barrier for holes is the channel's valence edge less the insulator's, and that for electrons is the insulator's conduction edge less the channel's. By our own rule, the glass's valence edge passes over one filled level for every 20 anions, which in oxides usually puts it 0.2 to 0.7 eV under the highest, and with nitrogen can put it further. Its conduction edge passes over up to as many empty levels that are spread over fewer than ten atoms.", "run_times": ["r²SCAN and HSE06 on the channel's crystal (4 atoms): 11 s on 16 vCPUs (Intel Xeon).", "melt, quench and vibrations of the glass with PET-MAD, 6 runs (147 atoms): 2,968 to 3,508 s each on 4 vCPUs (AMD EPYC, Intel Xeon).", "r²SCAN relaxation of the glass in the DFT code, 6 runs (147 atoms): 330 to 1,006 s each on 16 vCPUs (Intel Xeon).", "levels of the glass in the DFT code, once with HSE06 and twice with dielectric-dependent PBE0, 6 runs (147 atoms): 983 to 1,627 s each on 16 vCPUs (Intel Xeon).", "melt and quench of the insulator on the channel with PET-MAD, 10 runs (324 atoms): 798 to 3,679 s each on 16 vCPUs (AMD EPYC, Intel Xeon).", "r²SCAN relaxation of the stack in the DFT code, 10 runs (414 atoms): 394 to 1,467 s each on 16 vCPUs (Intel Xeon)."]}